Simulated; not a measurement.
{"series": "In through monolayer h-BN with a single B vacancy, under biaxial tension", "what_changes": "the strain", "about": "These values are gathered from the members' own records, and the series may have further members that aren't given here. A pair of members is compared in the methods that have both. The methods disagree on it if two put it in opposite orders, each by more than any stated margin, and it's otherwise too close to tell if one is within that margin. Signs are counted likewise. A percentage is null where the mean size is within the margin. Agreement between methods doesn't show that they're right.", "quantities": [{"quantity": "the barrier for one neutral atom to pass through, from where it lands on the upper face (0 where it falls into the opening; a low one can hide a deep trap, as it leaves out the energy to get away), in eV", "methods_and_checks": ["Plane-wave PAW DFT in our DFT code, on a neutral, free-standing sheet. r²SCAN+rVV10 (in TaS₂ and NbS₂, rev-vdW-DF2) relaxed the minima and paths, which the learned potential PET-MAD-S 1.6 proposed, and the other functionals are single points at its structures. The barriers are unchecked, as we found no measured one for a metal's passage through a known opening. Against related measurements, mostly on supported sheets or bulk crystals, r²SCAN+rVV10 missed two of our marks. Taking a top under the free atom's energy plus 0.3 eV as passable, it gave 4 of 5 reported outcomes (3 of them inferred with DFT's help), but not the only one that was blocked, Au at bilayer silica. For K on graphene it gave a binding 46% (0.46 eV) stronger, and a height just over 7% lower, than those on graphite, against marks of 25% and 7%. It met our marks on 6 bond lengths in graphene's holes (1.2% off on average; 4 are EXAFS fits of N-doped carbon powders) and on adatoms' sites and magnetism (5 of 6 right, but not Co's site). The search can miss a lower path or minimum. A second one, with other random starts and twice the effort, moved 5 of 58 random cases' barriers by over 0.1 eV: one down by 0.4 eV (53%), and four up by 8 to 14%. Another learned potential led DFT to a barrier over 0.1 eV lower in 2 of 27 (by 4 to 5%), and to such a deeper minimum in 1 of 28 (by 7% of its binding). Cells about twice as large moved 10 barriers by 0.05 eV on average (1.5% of their mean, but 45% of the smallest), and their binding energies by up to 7%, though the cases that depend most on the k-mesh weren't among them. In 4 cases VASP, on the same structures, differed by up to 0.02 eV in the barrier (at most 8%) and up to 0.13 eV in the binding energy (29% of that one)."], "members": [{"member": "0%", "note": "In r²SCAN+rVV10 the opening holds the atom 5.6 eV more tightly than the perfect sheet does, so getting away costs more than passing.", "r²SCAN+rVV10": 1.19, "HSE06+rVV10": 1.13, "rev-vdW-DF2": 1.35, "RPBE": 1.46}, {"member": "2%", "note": "In r²SCAN+rVV10 the opening holds the atom 5.6 eV more tightly than the perfect sheet does, so getting away costs more than passing.", "r²SCAN+rVV10": 0.71, "HSE06+rVV10": 0.63, "rev-vdW-DF2": 0.84, "RPBE": 0.93}, {"member": "4%", "note": "In r²SCAN+rVV10 the opening holds the atom 6.1 eV more tightly than the perfect sheet does, so getting away costs more than passing.", "r²SCAN+rVV10": 0.26, "HSE06+rVV10": 0.17, "rev-vdW-DF2": 0.36, "RPBE": 0.48}, {"member": "6%", "note": "A negative barrier means that those single points put the top's structure under the landing's, so that they show no barrier at that structure. In r²SCAN+rVV10 the opening holds the atom 6.7 eV more tightly than the perfect sheet does, so getting away costs more than passing.", "r²SCAN+rVV10": 0.0, "HSE06+rVV10": -0.01, "rev-vdW-DF2": 0.01, "RPBE": 0.03}], "agreement": {"margin": 0.1, "all methods": {"on_each_member's_sign": {"agree": 3, "disagree": 0, "too_close_to_tell": 1}, "on_each_pair's_order": {"agree": 6, "disagree": 0}}, "HSE06+rVV10 against r²SCAN+rVV10": {"on_each_member's_sign": {"agree": 3, "disagree": 0, "too_close_to_tell": 1}, "on_each_pair's_order": {"agree": 6, "disagree": 0}, "mean_difference": -0.06, "mean_absolute_difference_as_percent_of_the_mean_size": 11.1, "mean_absolute_difference_in_changes_between_members_as_percent_of_their_mean_size": 6.5}, "rev-vdW-DF2 against r²SCAN+rVV10": {"on_each_member's_sign": {"agree": 3, "disagree": 0, "too_close_to_tell": 1}, "on_each_pair's_order": {"agree": 6, "disagree": 0}, "mean_difference": 0.1, "mean_absolute_difference_as_percent_of_the_mean_size": 18.5, "mean_absolute_difference_in_changes_between_members_as_percent_of_their_mean_size": 11.9}, "RPBE against r²SCAN+rVV10": {"on_each_member's_sign": {"agree": 3, "disagree": 0, "too_close_to_tell": 1}, "on_each_pair's_order": {"agree": 6, "disagree": 0}, "mean_difference": 0.185, "mean_absolute_difference_as_percent_of_the_mean_size": 34.3, "mean_absolute_difference_in_changes_between_members_as_percent_of_their_mean_size": 17.9}}}, {"quantity": "the atom's binding energy in the deepest minimum that was found at the opening with the sheet's atoms in their places, from the free atom (positive where it binds), in eV", "methods_and_checks": ["Plane-wave PAW DFT in our DFT code, on a neutral, free-standing sheet. r²SCAN+rVV10 (in TaS₂ and NbS₂, rev-vdW-DF2) relaxed the minima and paths, which the learned potential PET-MAD-S 1.6 proposed, and the other functionals are single points at its structures. The barriers are unchecked, as we found no measured one for a metal's passage through a known opening. Against related measurements, mostly on supported sheets or bulk crystals, r²SCAN+rVV10 missed two of our marks. Taking a top under the free atom's energy plus 0.3 eV as passable, it gave 4 of 5 reported outcomes (3 of them inferred with DFT's help), but not the only one that was blocked, Au at bilayer silica. For K on graphene it gave a binding 46% (0.46 eV) stronger, and a height just over 7% lower, than those on graphite, against marks of 25% and 7%. It met our marks on 6 bond lengths in graphene's holes (1.2% off on average; 4 are EXAFS fits of N-doped carbon powders) and on adatoms' sites and magnetism (5 of 6 right, but not Co's site). The search can miss a lower path or minimum. A second one, with other random starts and twice the effort, moved 5 of 58 random cases' barriers by over 0.1 eV: one down by 0.4 eV (53%), and four up by 8 to 14%. Another learned potential led DFT to a barrier over 0.1 eV lower in 2 of 27 (by 4 to 5%), and to such a deeper minimum in 1 of 28 (by 7% of its binding). Cells about twice as large moved 10 barriers by 0.05 eV on average (1.5% of their mean, but 45% of the smallest), and their binding energies by up to 7%, though the cases that depend most on the k-mesh weren't among them. In 4 cases VASP, on the same structures, differed by up to 0.02 eV in the barrier (at most 8%) and up to 0.13 eV in the binding energy (29% of that one)."], "members": [{"member": "0%", "r²SCAN+rVV10": 5.9, "HSE06+rVV10": 6.24, "rev-vdW-DF2": 5.81, "RPBE": 5.18}, {"member": "2%", "r²SCAN+rVV10": 5.96, "HSE06+rVV10": 6.35, "rev-vdW-DF2": 5.83, "RPBE": 4.95}, {"member": "4%", "r²SCAN+rVV10": 6.46, "HSE06+rVV10": 6.87, "rev-vdW-DF2": 6.3, "RPBE": 5.3}, {"member": "6%", "r²SCAN+rVV10": 7.13, "HSE06+rVV10": 7.56, "rev-vdW-DF2": 6.91, "RPBE": 5.84}], "agreement": {"margin": 0.1, "all methods": {"on_each_member's_sign": {"agree": 4, "disagree": 0}, "on_each_pair's_order": {"agree": 5, "disagree": 1}}, "HSE06+rVV10 against r²SCAN+rVV10": {"on_each_member's_sign": {"agree": 4, "disagree": 0}, "on_each_pair's_order": {"agree": 5, "disagree": 0, "too_close_to_tell": 1}, "mean_difference": 0.392, "mean_absolute_difference_as_percent_of_the_mean_size": 6.2, "mean_absolute_difference_in_changes_between_members_as_percent_of_their_mean_size": 6.9}, "rev-vdW-DF2 against r²SCAN+rVV10": {"on_each_member's_sign": {"agree": 4, "disagree": 0}, "on_each_pair's_order": {"agree": 5, "disagree": 0, "too_close_to_tell": 1}, "mean_difference": -0.15, "mean_absolute_difference_as_percent_of_the_mean_size": 2.4, "mean_absolute_difference_in_changes_between_members_as_percent_of_their_mean_size": 10.0}, "RPBE against r²SCAN+rVV10": {"on_each_member's_sign": {"agree": 4, "disagree": 0}, "on_each_pair's_order": {"agree": 5, "disagree": 0, "too_close_to_tell": 1}, "mean_difference": -1.05, "mean_absolute_difference_as_percent_of_the_mean_size": 16.4, "mean_absolute_difference_in_changes_between_members_as_percent_of_their_mean_size": 44.4}}}]}